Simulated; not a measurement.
{"formula": "SnNbTe2", "space_group": "P-6m2", "property": "Bader charges", "method": {"name": "r²SCAN+rVV10, with Bader's analysis of the density", "program": "our DFT code", "known_error": "In our tests on over 100 crystals, our DFT code's and VASP's mean charges of an element differed by 0.01 e in the median, and by about 0.3 e at most, in perchlorates, where our DFT code's match a calculation with all the electrons."}, "notes": ["A Bader charge is not an oxidation state: in a salt it's usually smaller, and in an alloy it also counts how the atoms share the space.", "Our own script averages the atoms' charges, and gives any maximum of the density on a bond between two like atoms of a non-metal or metalloid to those atoms.", "Electrons between the atoms, as in an electride, count as an atom's unless the density has a maximum there.", "The values leave out spin–orbit coupling."], "values": {"mean_charges_e": {"Sn": 0.24, "Nb": 1.1, "Te": -0.67}, "mean_basin_volumes_Å3": {"Sn": 33.8, "Nb": 15.8, "Te": 31.5}}, "structure": {"cell": {"a": 3.623, "c": 9.904}, "sites": [["Sn", "1a", 0, 0, 0], ["Nb", "1d", "1/3", "2/3", 0.5], ["Te", "2g", 0, 0, 0.3162]], "relaxed_in": "r²SCAN+rVV10", "starting_structure": "a calculated one from the Alexandria database"}, "ground_state": {"method": "r²SCAN+rVV10", "program": "our DFT code", "energy_above_hull_meV_per_atom": 115, "magnetic_order": "none"}, "run_times": {"this_property": ["Our DFT code, r²SCAN+rVV10 single point with Bader charges (4 atoms, 2,268 k-points): 22 s on 4 vCPUs (AMD EPYC)."]}}